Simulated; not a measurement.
{"formula": "SmCrO3", "space_group": "Pnma", "property": "sound speeds, the Debye temperature, and rough estimates of the thermal conductivity", "method": {"name": "Christoffel's equation for sound, starting from the crystal as relaxed in BEEF-vdW", "program": "VASP 6.6.1", "run_in": "BEEF-vdW", "by_quantity": ["Debye temperature, longitudinal speed of sound, transverse speed of sound: BEEF-vdW, from the elastic constants"], "in_general": "The elastic constants, from strained cells in the ground state's own method, give the speeds and the Debye temperature. Cahill's model gives the conductivity of a glass, and Slack's formula a rough one for the crystal, with no scattering calculated and the anharmonicity guessed from Poisson's ratio. In our test on 51 measured crystals, with r²SCAN's elastic constants, Slack's was typically off by a factor of 2.6, either way. The ground state's own program gives the stresses. Our own scripts fit the elastic constants to them, and apply the published formulas.", "caveats": ["Our PAW files hold the 4f electrons of Sm in the core, as those of a trivalent ion, so its 4f moments and levels are left out unless a method treats that shell by name."]}, "structure": {"cell": {"a": 5.605, "b": 7.717, "c": 5.394}, "sites": [["Sm", "4c", 0.0589, 0.25, 0.4859], ["Cr", "4a", 0, 0, 0], ["O", "4c", 0.4735, 0.25, 0.5925], ["O", "8d", 0.2037, 0.5482, 0.7008]], "relaxed_in": "BEEF-vdW", "starting_structure": "a calculated one from the Materials Project"}, "values": {"longitudinal_sound_speed_of_a_polycrystal_in_km/s": 6.41, "shear_sound_speed_of_a_polycrystal_in_km/s": 3.54, "Debye_mean_of_the_sound_speeds_in_km/s": 3.93, "highest_sound_speed_in_any_direction_in_km/s": 6.63, "lowest_sound_speed_in_any_direction_in_km/s": 2.96, "acoustic_impedance_of_a_polycrystal_in_MRayl": 45.7, "Debye_temperature_from_the_elastic_constants_in_K": 516, "least_lattice_thermal_conductivity_at_300_K_by_Cahill's_model_in_W/(m_K)": 1.21, "lattice_thermal_conductivity_at_300_K_by_Slack's_formula_in_W/(m_K)": 8.0}, "notes_on_the_results": {"notes": ["Sound, from the elastic constants by VASP's BEEF-vdW: in a polycrystal 6.41 km/s lengthwise and 3.54 in shear, from a bulk modulus of 174 GPa, a shear modulus of 89.1 GPa and a density of 7.13 g/cm³. Its acoustic impedance is 45.7 MRayl.", "The three waves' speeds in km/s are 5.99, 3.82 and 3.80 along a; 6.63, 3.82 and 3.45 along b; 6.26, 3.80 and 3.45 along c. Over all directions they range from 2.96 to 6.63.", "Debye temperature: 516 K, from a mean speed of 3.93 km/s, which is over the single crystal's directions and weights the slowest waves most.", "Cahill's model gives 1.21 W/(m K) at 300 K for the conductivity that its lattice would have as a glass, which is roughly the least that it could have.", "Slack's formula gives 8 W/(m K) at 300 K, for 20 atoms in the primitive cell and a Grüneisen parameter of 1.66, which is only guessed from Poisson's ratio, 0.28. No scattering of phonons was calculated."]}, "run_times": {"this_calculation": ["The learned potential PET-OMat, finite-difference Hessian to precondition DFT's relaxation, 7 runs (20 atoms): 11 to 15 s each on 4 vCPUs (Intel Xeon), summing to 88 s.", "VASP, BEEF-vdW relaxation in a fixed cell for the elastic constants, 7 runs (20 atoms, 90 k-points, spin-polarised): from 6.3 min to 18 min (both of those: 3 steps) on 32 vCPUs, summing to 72 min.", "Together these used 38 vCPU-hours."]}}